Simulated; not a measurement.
{"formula": "Sb2F7", "space_group": "P2_1/m", "property": "point defect", "of": {"defect": "interstitial H"}, "method": {"name": "r²SCAN+rVV10 supercell at one k-point, searched from several starting structures in PBEsol, relaxed in VASP, given its energies by single points in our DFT code, corrected for its size, and set against HSE06's band edges", "program": "VASP 6.6.1 for the supercells' structures, with our DFT code for their energies, our DFT code for the band edges and the permittivity, and pydefect 0.10.1 for the correction", "known_error": "This sort of defect wasn't checked systematically, but donors' levels deeper than 0.1 eV were 0.4 eV from measured ones on average, and anion vacancies' 0.6 eV; formation energies were 0.5 eV off for Schottky and Frenkel pairs, nearly all in halides, and a like calculation of neutral oxygen vacancies was 0.8 eV off. All those tests but the oxygen vacancies' had VASP's energies for the supercells, and not our DFT code's. The cells weren't relaxed again in our DFT code, which would usually change the energies only slightly."}, "notes": ["Charges from +1 to −1 were calculated, in a supercell of 108 atoms whose images lie 10.7 Å apart. There, at one mean-value k-point, away from Γ, VASP relaxed 13 defect structures with PBEsol, and then, with r²SCAN+rVV10, the best at each charge that the defect held. A relaxation stops, often at its first step in the second functional, once it is predicted to gain under 4 meV more in the first or 8 meV in the second, and that gain is counted. One that runs out of steps may have up to 50 meV left. The size correction (after Kumagai and Oba) uses a static permittivity of 5 to 45 by axis.", "Only its likeliest places were calculated, so a lower one may have been missed. Only the nearest neighbours are listed, so longer bonds may be left out. HSE06 often makes so wide a gap too narrow, by a few tenths of an eV or, in the widest, by over 2 eV, so levels may lie further from one edge or both than is given, and one just inside the true gap may be missed. The edges' error also passes into the formation energies of charged states, and of those with a shallow or localised carrier.", "The remaining notes are on the crystal's structure and ground state.", "The gap of a halide in r²SCAN+rVV10 is typically 25 to 35% too narrow, by our tests."], "caution": "Some of these results are doubtful; see the notes after them.", "structure": {"cell": {"a": 4.664, "b": 10.726, "c": 10.687, "beta": 95.44}, "sites": [["Sb", "2e", 0.0788, 0.25, 0.4776], ["Sb", "2e", 0.6478, 0.25, 0.0795], ["Sb", "4f", 0.3055, 0.5608, 0.2274], ["F", "2e", 0.3424, 0.25, 0.624], ["F", "2e", 0.3667, 0.25, 0.935], ["F", "2e", 0.8087, 0.25, 0.3344], ["F", "2e", 0.8511, 0.25, 0.7868], ["F", "4f", 0.0905, 0.0091, 0.7829], ["F", "4f", 0.1367, 0.6246, 0.4476], ["F", "4f", 0.2434, 0.5803, 0.0414], ["F", "4f", 0.2955, 0.1241, 0.4062], ["F", "4f", 0.367, 0.129, 0.1512]], "relaxed_in": "r²SCAN+rVV10", "starting_structure": "a calculated one from the Materials Project"}, "values": {"host_band_gap_eV": 5.35, "stable_charges": null, "transition_levels": [{"charges": "+1/0", "above_valence_band_eV": null, "below_conduction_band_eV": null}, {"charges": "0/-1", "above_valence_band_eV": null, "below_conduction_band_eV": null}], "formation_energy_with_fermi_level_at_valence_band_top_eV": {"+1": -1.74, "0": null, "-1": 4.53}, "formation_energy_with_fermi_level_in_mid_gap_eV": null, "growth_for_these_energies": {"favours_the_defect": "most", "chemical_potentials_from_elements_at_0_K_eV": {"H": -0.75}, "in_equilibrium_with": ["solid SbF₃ from the Materials Project", "solid HF from our own calculations"]}, "unpaired_electrons": {"+1": 0, "0": 1, "-1": 0}}, "ground_state": {"method": "r²SCAN+rVV10", "program": "our DFT code", "energy_above_hull_meV_per_atom": 0, "magnetic_order": "none"}, "notes_on_the_results": {"notes": ["Aligned by the mean electrostatic potential, HSE06's valence-band top lies 0.54 eV below r²SCAN+rVV10's, and its conduction-band bottom 0.46 eV above r²SCAN+rVV10's, whose gap is 4.35 eV with the supercell's settings. These values leave out spin–orbit coupling, which hardly changes the ground state's gap. Unless it is said below, a deep level stays put while those edges move, so its depth changes by that edge's shift.", "The formation energies and levels are from single points in our DFT code with r²SCAN+rVV10, at the same k-point, on the structures that VASP relaxed: the perfect cell's and the defect's at charges of +1, 0 and −1, and also as the trapped electron distorts it. The elements' energies are our DFT code's too, as the chemical potentials are. The structures, the spins, the orbitals that decide which states count and the relaxation that follows a capture are VASP's. So are r²SCAN's own gap and band edges above.", "The charges' crossing (+1/−1) lies 3.13 eV above the valence-band top.", "At a charge of +1, it has 2 F at 1.08 to 1.28 Å. At a charge of −1, it has 1 F at 0.99 Å, and 3 F atoms have moved 0.6 to 0.8 Å off their sites. At a charge of 0 the defect has the localised electron. 35% of its orbital is on one Sb, with 48% in all on five F nearby. The Sb's 6 bonds to F, of 1.90 Å, lengthen by between 0.03 and 0.34 Å. A bond forms between one F and one Sb, which close from 2.70 to 2.06 Å. A bond breaks between one F and one H, which part from 1.08 to 1.60 Å.", "From H₂ gas at 1000 K and 1 bar, whatever else that would form, H⁺ costs −1.78 eV with the Fermi level at the valence-band top.", "The following capture's numbers are only for information, and aren't settled, since the energy of one of its two charges isn't. At a charge of 0 the defect can capture a hole from the valence-band top, which frees 3.00 eV. The atoms then move, by 8.2 amu^½ Å in mass-weighted distance, and give 1.91 eV to phonons, so the emission peaks at 1.09 eV. Of that relaxation, 0.50 eV is the correction for the cell's size, mostly for the ions' polarisation beyond it. The motion and its forces are only those within the cell. By the forces that set off that motion, the phonons' mean energy is 48 meV, and so the Huang–Rhys factor is 40. That makes the band 0.71 eV wide at half its height in the cold, and 0.83 eV at 300 K. The two states' parabolas cross 0.16 eV up, which is the classical barrier to capture without light. Any error in HSE06's gap passes into these energies.", "In r²SCAN+rVV10 the lowest state at a charge of −1 came from the proton's own structure, and lies 1.05 eV below the best from the other starting structures. From +1 to that state the H stays bonded to F, and one Sb–F bond lengthens from 1.90 to 2.44 Å.", "At a charge of 0 the electron is loosely trapped. In our tests such ones came out up to 1.1 eV deeper than in HSE06, so that charge's energy and levels aren't settled. That charge may be the lowest in mid-gap, so the energy there isn't settled.", "These numbers aren't settled, and are only for information. The charges that came out stable are +1, 0 and −1. With the Fermi level at the valence-band top, the formation energy came out at 1.26 eV at a charge of 0. A localised carrier's energy is from an orbital of the distorted cell without it, and moves with its band edge from r²SCAN to HSE06. Counted from the valence-band top, the runs put the level (+1/0) at 3.00 eV and the level (0/−1) at 3.27 eV. In mid-gap the formation energy came out at 0.93 eV.", "F₂ and H₂ are taken as no richer than at 1000 K and 1 bar, and all else is at 0 K. Steam and hydrogen's other gaseous compounds are counted only as solids at 0 K, so in a crystal that hydrogen reduces easily the true formation energy is higher. With the Fermi level less than 1.74 eV above the valence-band top, or less than 0.82 eV below the conduction-band bottom, its energy is below zero, so it would form until it had pushed the Fermi level back."]}, "run_times": {"this_property": ["Our DFT code, r²SCAN single point, 2 runs (36 atoms): 13 s (20 k-points) and 61 s (72 k-points) on 4 vCPUs.", "Our DFT code, r²SCAN single point with band energies (36 atoms, 20 k-points, bands at 75 k-points): 3 s on one H100 GPU.", "Our DFT code, r²SCAN single point with band energies, 2 runs (36 atoms): 31 s (20 k-points, bands at 10 k-points) and 81 s (48 k-points, bands at 4 k-points) on 4 vCPUs.", "Our DFT code, HSE06 single point (36 atoms, 12 k-points): 99 s on 16 vCPUs (AMD EPYC).", "Our DFT code, r²SCAN DFPT Γ-point phonons, permittivity and Born charges with their ground state (36 atoms, 20 k-points, further k-points of its own for the field's response): 93 s on 16 vCPUs (AMD EPYC).", "pydefect, finite-size charge corrections, 24 runs: 2 to 9 s each on 4 vCPUs, summing to 1.7 min.", "Our DFT code, r²SCAN+rVV10 single point, 5 runs (1 k-point): from 54 s to 2.0 min (both of those: 109 atoms, charged cell) on 4 vCPUs (Intel Xeon), summing to 6.6 min.", "Our DFT code, r²SCAN+rVV10 single point with band energies, 2 runs (36 atoms, 48 k-points): 57 s (bands at 4 k-points) and 61 s (bands at 13 k-points) on 4 vCPUs (Intel Xeon).", "Its runs, timed or not, include those on the perfect crystal, and any on an element, but not those behind its hull of competing phases."]}}